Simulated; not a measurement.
{"formula": "Ru3Pt2", "space_group": "C2/m", "property": "optical response and colour of a metal", "method": {"name": "r²SCAN", "program": "dft", "known_error": "In our tests on 21 metals, its reflectance near 633 nm missed the measured one by 4 percentage points in the median, but by 19 to 28 in copper, TiN and AuAl₂, and in an earlier test by 38 in VN."}, "notes": ["The spectrum is that of independent particles, without local fields or spin–orbit coupling. The free electrons' damping isn't calculated, but taken as 0.1 eV. The transitions between bands are smeared by 0.1 eV, and their lifetimes, which would smooth peaks and dips, are left out.", "A reflectance is a flat surface's at normal incidence, and the colour is that of its mirror reflection in daylight. They and ε are means over polarisations. The film is free-standing and has that mean ε, and the sunlight is AM1.5G. The sphere is far smaller than the wavelength, and a value for a range is a mean over photon energy.", "The lowest plasmon is taken as the first energy at which ε₁ rises through zero with an ε₂ under 2, or under 5 if that zero is sharp."], "structure": {"cell": {"a": 8.597, "b": 3.828, "c": 6.077, "beta": 134.83}, "sites": [["Ru", "2a", 0, 0, 0], ["Ru", "4i", 0.3898, 0, 0.5893], ["Pt", "4i", 0.2046, 0, 0.8025]], "relaxed_in": "r²SCAN", "starting_structure": "a calculated one from the Alexandria database"}, "values": {"unscreened_plasma_energy_of_free_electrons_eV": 6.64, "least_unscreened_plasma_energy_over_polarisations_eV": 6.3, "polarisation_of_plasmon_and_onset": "none, as they are those of the mean ε", "lowest_plasmon_eV": null, "interband_onset_eV": null, "reflectance_percent": {"450 nm": 75, "550 nm": 78, "633 nm": 78, "650 nm": 78}, "permittivity_at_633_nm": {"ε1": -30, "ε2": 44}, "interband_ε2": {"0.5 eV": 216, "0.75 eV": 115, "1 eV": 75, "1.25 eV": 65, "1.5 eV": 64, "2 eV": 42, "3 eV": 20, "5 eV": 5.1}, "plasmonic_quality_−ε1/ε2_at_633_nm": 0.7, "colour_CIELAB": {"L*": 91, "a*": 0, "b*": 2, "C*": 2}, "sunlight_absorbed_by_an_opaque_piece_percent": 21, "daylight_through_a_10_nm_film_percent": 8, "width_of_hyperbolic_range_eV": 0.0, "absorption_of_a_small_sphere_in_water_um2_per_um3": {"400 to 700 nm": 6.2, "700 to 1350 nm": 1.8}, "mean_interband_ε2_from_800_to_2500_nm": 95}, "ground_state": {"method": "r²SCAN", "program": "dft", "energy_above_hull_meV_per_atom": 63, "magnetic_order": "none"}, "notes_on_the_results": {"notes": ["The free electrons' plasma energy is 6.64 eV (6.9 along b, 6.7 at 17° from a and 6.3 at 62° from c). The mean ε₁ first rises through zero at 9.35 eV, but with an ε₂ of 2.7 that is too damped to count as a plasmon. With such a loss a zero counts only if its width is under a fifth of its energy, and this one's width is 8.49 eV. The mean ε has no plasmon up to 24 eV.", "The mean ε₂ of the transitions between bands is already over 1 at 0.3 eV, the lowest energy that is looked at, so no onset is given.", "At 633 nm, depending on the polarisation, the reflectance runs from 76 to 80%, a contrast of 4 points.", "The absorption of a small sphere of it in water has no strong, clear peak between 0.5 and 5 eV, but rises to 60 μm² per μm³ by 5 eV. The sphere's plasmon needs ε₁ near −3.5 and a small ε₂."]}, "run_times": {"this_property": ["r²SCAN single point with independent-particle optics (5 atoms, 864 k-points, 432-point k-mesh for the optics, 91 bands, k·p interpolation between the k-points): 1.9 min on 4 vCPUs (AMD EPYC)."]}}